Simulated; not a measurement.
{"molecule": "AgCl(PMe3)", "what": "How chloro(trimethylphosphine)silver ionises, takes up an electron and breaks into ions, in the gas", "formula": "C3H9AgClP", "ligands": {"PMe3": "trimethylphosphine"}, "about": "Each species is calculated as one molecule in vacuum, in its lowest form found. Molecules are chosen to fill series, and some have never been made.", "series": ["The ions of MCl(PMe3), in the gas", "The ions of AgClL (L neutral), in the gas", "Ions by the loss of Cl from MCl(PMe3), in the gas", "Ions by the loss of Cl from AgClL (L neutral), in the gas", "Ions by the loss of PMe3 from MCl(PMe3), in the gas", "Ions by the loss of L from AgClL (L neutral), in the gas"], "method": {"program": "PySCF 2.15.1, with density fitting. Our own code converges most of its orbitals, by direct minimisation, moves the atoms, and does some of its sums in a faster order.", "structures": "Relaxed in ωB97X-D3(BJ) and def2-TZVP (def2-SVP on C and H past 12 atoms), with core potentials beyond Kr, and with diffuse s and p functions for an anion. Differences of its forces gave the harmonic vibrations. Hirshfeld's charges and spins rest on spherical, spin-restricted Hartree–Fock atoms in their ground configurations, with fractional fillings.", "search": "A neutral's shapes, conformers and spins were searched with the learned potential OrbMol-v2, and then with DFT. Each ion was relaxed in its likely spins, first in def2-SVP, from the neutral's structure, from forms that the potential proposed and, with up to 8 atoms, from stretched and bent ones. It's the lowest form that any start reached, even if its bonds changed. Other isomers weren't searched for, and may lie lower. For AgCl(PMe3)⁺ and AgCl(PMe3)⁻, a low form with other bonds that the search had passed over was then tried in ωB97M-V. Whatever its spin, such a further form is given only if, with the shared terms, it's over 0.05 eV below the first in ωB97M-V, and below it in another functional too.", "energies": "Differences of single points on those structures, with all electrons and scalar relativity (X2C), in x2c-TZVPPall with diffuse s, p and d functions (on H, x2c-TZVPall with a diffuse s). Each electronic state is the lowest found in ωB97X-D3(BJ), and the other methods start from it. Open shells are unrestricted, and so is a singlet where that was found to lower it. The main method is ωB97M-V, whose VV10 term is added after convergence, and B2GP-PLYP is a double hybrid. Each species has the spin that is lowest in ωB97M-V, unless all three other functionals put another lower. PBE0, and r²SCAN more so, tend to spread a hole or an extra electron too widely, which makes such ions too stable. An anion counts only if it holds its electron, in ωB97M-V and at its own structure, since the energy of one that doesn't depends on the basis.", "CCSD(T)": "On BHandHLYP's determinant of the same state, in x2c-QZVPPall with diffuse s to f functions (on H, x2c-TZVPPall with diffuse s and p). The empty orbitals are cut to the natural ones with fillings over about 10⁻⁴, and MP2 adds the rest. The valence is correlated, with the outer core of groups 1 to 12 and the filled d shell of groups 13 and 14. It isn't extrapolated to a complete basis.", "shared_terms": "Every method's value includes the same spin–orbit shift, from two-component X2C with Boettger's screening, in a split-valence basis, with 30% exact and 70% non-collinear Slater exchange, whose spin part is scaled where a transition metal's spin would otherwise change. In tests that scaling itself lowered a state by up to 0.14 eV (2% of an ionisation energy), and which states had it isn't recorded. The shift can also miss much of a degenerate level's lowering, which matters most in small radicals of heavy metals. Adiabatic values and thresholds are for 0 K, with the same unscaled zero-point energies. Vertical ones have none. An affinity is positive where the anion lies below the neutral.", "neutrals_whose_search_was_refined_in_PBE0-D3(BJ)_in_dft": ["AgCl(PMe3)", "AgCl", "PMe3"]}, "checks_against_measurements": ["On 24 measured vertical ionisation energies of transition metals' compounds (d⁰ and d¹⁰ halides and oxides, metallocenes and two carbonyls), ωB97M-V is off by a mean of 0.22 eV (2.3%), which passes the limit of 5% that was set beforehand, as do its trends. It had no case like this one, so this counts as unchecked.", "On 23 measured adiabatic ionisation energies of transition metals' compounds (small oxides, carbonyls, Cp compounds and three monofluorides), ωB97M-V is off by a mean of 0.22 eV (2.9%), which passes the limit of 5% that was set beforehand, as do its trends. It had no case like this one, so this counts as unchecked.", "On 36 measured adiabatic electron affinities of transition metals' compounds (mostly oxides and carbonyls, with only two halides), ωB97M-V is off by a mean of 0.20 eV (9.8%), which passes the limit of 12% that was set beforehand, as do its trends. It had no case like this one, so this counts as unchecked.", "On 14 measured vertical detachment energies (two thirds of them of metal halides' closed-shell anions), ωB97M-V is off by a mean of 0.13 eV (2.7%), but that is too few to judge. It gave no value for 1 more. Its mean signed error is -2.0%, and its largest is 0.22 eV. Its differences between related molecules are 17% off, and 5 of the 5 that are clearly not zero have the right sign. The other methods' mean errors are PBE0-D3(BJ) 11.1% on 14, r²SCAN-D4 15.0% on 14, B2GP-PLYP-D3(BJ) 5.4% on 14, CCSD(T) 1.2% on 14.", "On 16 measured thresholds of dissociative ionisation (of halomethanes, three hydrides and three carbonyls), ωB97M-V is off by a mean of 0.25 eV (2.1%), which passes the limit of 3% that was set beforehand, as do its trends. It had no case like this one, so this counts as unchecked.", "Vertical affinities and the other thresholds have no check of their own."], "check_of_the_search": "120 of these molecules, of up to 25 atoms, were drawn at random and calculated again from other starts, with twice the search. Of 63 main-group ones, 59 kept their ionisation energies and adiabatic affinity within 0.05 eV (about 0.5% of an ionisation energy), and in 1 a value changed by over 0.2 eV or only one search found the ion. Of 57 with a transition metal, 54 kept their ionisation energies and adiabatic affinity within 0.05 eV (about 0.5% of an ionisation energy), and in none a value changed by over 0.2 eV or only one search found the ion.", "check_in_a_second_code": "Psi4 1.11 repeated ωB97M-V's single points for 56 small molecules drawn at random, from its own first guess and with no search for the electronic state. Of 99 adiabatic ionisation energies and affinities, 88 agree within 0.02 eV (about 0.2% of an ionisation energy, or 1% of an affinity), and 9 differ by over 0.1 eV. In 8 of those Psi4's total energies are the higher, as they would be if it stopped in a higher state. The median difference is 0.3 meV. ", "ionisation": {"vertical_ionisation_energy": {"eV": {"ωB97M-V": 9.02, "PBE0-D3(BJ)": 8.86, "r²SCAN-D4": 8.72, "B2GP-PLYP-D3(BJ)": 8.98, "CCSD(T)": 9.05}, "agreement": "They agree on its sign, and span 0.33 eV (4% of ωB97M-V's).", "of_which_eV": {"spin–orbit": -0.05}}, "adiabatic_ionisation_energy": {"eV": {"ωB97M-V": 8.66, "PBE0-D3(BJ)": 8.49, "r²SCAN-D4": 8.45, "B2GP-PLYP-D3(BJ)": 8.67, "CCSD(T)": 8.84}, "agreement": "They agree on its sign, and span 0.39 eV (5% of ωB97M-V's).", "of_which_eV": {"zero-point": -0.01, "spin–orbit": 0.0}}, "the_ion's_relaxation_from_the_neutral's_structure_in_ωB97M-V_eV": -0.4, "the_orbital_that_is_emptied_in_ωB97M-V": {"percent_on": {"Cl 3p": 90, "Ag 4d": 8}, "rms_radius_Å": 1.4, "without_that_electron_it_is_a": "doublet"}}, "attachment": {"adiabatic_electron_affinity": {"the_ion_is": "loosely held pieces", "eV": {"ωB97M-V": -0.01, "PBE0-D3(BJ)": -0.02, "r²SCAN-D4": -0.04, "B2GP-PLYP-D3(BJ)": -0.14, "CCSD(T)": -0.01}, "agreement": "They leave its sign open, as one is within 0.05 eV of zero, and span 0.13 eV.", "of_which_eV": {"zero-point": 0.05, "spin–orbit": -0.01}}, "anion's_vertical_detachment_energy": {"the_ion_is": "loosely held pieces", "eV": {"ωB97M-V": 1.75, "PBE0-D3(BJ)": 1.9, "r²SCAN-D4": 2.04, "B2GP-PLYP-D3(BJ)": 1.88, "CCSD(T)": 1.93}, "agreement": "They agree on its sign, and span 0.29 eV (17% of ωB97M-V's).", "of_which_eV": {"spin–orbit": 0.0}}, "the_extra_electron's_orbital_in_the_relaxed_anion_in_ωB97M-V": {"percent_on": {"Ag 5s": 77, "Cl 3p": 8, "beyond the free atoms' filled and partly filled shells": 12}, "rms_radius_Å": 2.2, "without_that_electron_it_is_a": "singlet"}, "notes": ["At the neutral's structure, AgCl(PMe3)⁻ isn't bound in these calculations, so no vertical affinity is given.", "AgCl(PMe3)⁻ has 1 stretched or broken Ag–P bond (4.96 Å). Without the long bond, its pieces are AgCl (Hirshfeld charge -0.84) and C3H9P (Hirshfeld charge -0.16).", "A spectrum is unlikely to show the adiabatic value, since that form is so unlike the neutral, and a barrier may lie between them.", "In ωB97M-V a doublet form of AgCl(PMe3)⁻ with the neutral's bonds lies 0.10 eV higher at 0 K, and gives an affinity of -0.11 eV.", "In ωB97M-V the anion lies above the neutral and a free electron, so it's at best metastable.", "With its dipole of 10.2 D in ωB97M-V, the neutral probably does hold an electron at its own structure, in a diffuse orbital, by up to a few tenths of an eV."]}, "breaking": {"a_threshold_is": "The least energy that an electron has to bring, for two parts at rest in their lowest forms. An ion can appear later than that, since no barrier or rate of breaking is calculated, and attachment happens only at the molecule's resonances, which aren't calculated either. A negative threshold means that the step gives out energy. To break a bond into neutrals or an ion pair, an electron usually has to excite the molecule first, which can take several eV more than the energy given. Only the breaks that are listed were calculated, and another, such as one within a ligand or the loss of H2 or HX, may need less.", "breaks": [{"parts": [{"species": "Ag(PMe3)", "name": "(trimethylphosphine)silver", "spins": {"Ag(PMe3)": "doublet", "Ag(PMe3)⁺": "singlet", "Ag(PMe3)⁻": "singlet"}, "in_ωB97M-V_eV": {"adiabatic ionisation energy": 4.99, "adiabatic electron affinity, to Ag(PMe3)⁻ (as loosely held pieces)": 0.88}, "notes": ["Ag(PMe3)⁻ has 1 stretched or broken Ag–P bond (4.78 Å). Without the long bond, its pieces are Ag (Hirshfeld charge -0.82) and C3H9P (Hirshfeld charge -0.18).", "In the search's def2-SVP, the lowest form with the neutral's bonds is a triplet 1.7 eV higher, which may not be a minimum."]}, {"species": "Cl", "name": "chlorine atom", "spins": {"Cl": "doublet", "Cl⁺": "triplet", "Cl⁻": "singlet"}, "in_ωB97M-V_eV": {"adiabatic ionisation energy": 12.99, "adiabatic electron affinity": 3.59}}], "thresholds": [{"bond dissociation energy at 0 K": "AgCl(PMe3) → Ag(PMe3) + Cl", "eV": {"ωB97M-V": 4.62, "PBE0-D3(BJ)": 4.5, "r²SCAN-D4": 4.58, "B2GP-PLYP-D3(BJ)": 4.54, "CCSD(T)": 4.53}, "agreement": "They agree on its sign, and span 0.12 eV (3% of ωB97M-V's).", "of_which_eV": {"zero-point": -0.06, "spin–orbit": -0.04}}, {"dissociative ionisation": "e⁻ + AgCl(PMe3) → Ag(PMe3)⁺ + Cl + 2 e⁻", "eV": {"ωB97M-V": 9.61, "PBE0-D3(BJ)": 9.6, "r²SCAN-D4": 9.8, "B2GP-PLYP-D3(BJ)": 9.63, "CCSD(T)": 9.7}, "agreement": "They agree on its sign, and span 0.20 eV (2% of ωB97M-V's).", "of_which_eV": {"zero-point": -0.03, "spin–orbit": -0.03}, "dissociation_energy_of_AgCl(PMe3)⁺_into_these_in_ωB97M-V_eV": 0.95}, {"dissociative ionisation": "e⁻ + AgCl(PMe3) → Ag(PMe3) + Cl⁺ + 2 e⁻", "eV": {"ωB97M-V": 17.61, "PBE0-D3(BJ)": 17.47, "r²SCAN-D4": 17.61, "B2GP-PLYP-D3(BJ)": 17.42, "CCSD(T)": 17.44}, "agreement": "They agree on its sign, and span 0.19 eV (1% of ωB97M-V's).", "of_which_eV": {"zero-point": -0.06, "spin–orbit": -0.01}, "dissociation_energy_of_AgCl(PMe3)⁺_into_these_in_ωB97M-V_eV": 8.95}, {"dissociative attachment": "e⁻ + AgCl(PMe3) → Ag(PMe3)⁻ (as loosely held pieces) + Cl", "eV": {"ωB97M-V": 3.75, "PBE0-D3(BJ)": 3.63, "r²SCAN-D4": 3.74, "B2GP-PLYP-D3(BJ)": 3.66, "CCSD(T)": 3.48}, "agreement": "They agree on its sign, and span 0.27 eV (7% of ωB97M-V's).", "of_which_eV": {"zero-point": -0.07, "spin–orbit": -0.03}, "dissociation_energy_of_AgCl(PMe3)⁻_into_these_in_ωB97M-V_eV": 3.74}, {"dissociative attachment": "e⁻ + AgCl(PMe3) → Ag(PMe3) + Cl⁻", "eV": {"ωB97M-V": 1.04, "PBE0-D3(BJ)": 0.98, "r²SCAN-D4": 1.01, "B2GP-PLYP-D3(BJ)": 1.03, "CCSD(T)": 1.01}, "agreement": "They agree on its sign, and span 0.06 eV (6% of ωB97M-V's).", "of_which_eV": {"zero-point": -0.06, "spin–orbit": 0.0}, "dissociation_energy_of_AgCl(PMe3)⁻_into_these_in_ωB97M-V_eV": 1.03}, {"ion pair": "e⁻ + AgCl(PMe3) → Ag(PMe3)⁺ + Cl⁻ + e⁻", "eV": {"ωB97M-V": 6.03, "PBE0-D3(BJ)": 6.09, "r²SCAN-D4": 6.23, "B2GP-PLYP-D3(BJ)": 6.12, "CCSD(T)": 6.18}, "agreement": "They agree on its sign, and span 0.20 eV (3% of ωB97M-V's).", "of_which_eV": {"zero-point": -0.03, "spin–orbit": 0.01}}]}, {"parts": [{"species": "AgCl", "name": "silver monochloride", "spins": {"AgCl": "singlet", "AgCl⁺": "doublet", "AgCl⁻": "doublet"}, "in_ωB97M-V_eV": {"adiabatic ionisation energy": 9.85, "adiabatic electron affinity": 1.42}}, {"species": "PMe3", "name": "trimethylphosphine", "spins": {"PMe3": "singlet", "PMe3⁺": "doublet"}, "in_ωB97M-V_eV": {"adiabatic ionisation energy": 7.79}, "notes": ["No form of PMe3⁻ was found that holds its electron and lies less than 1 eV above PMe3, in ωB97X-D3(BJ) and without zero-point energy."]}], "thresholds": [{"bond dissociation energy at 0 K": "AgCl(PMe3) → AgCl + PMe3", "eV": {"ωB97M-V": 1.76, "PBE0-D3(BJ)": 1.93, "r²SCAN-D4": 2.06, "B2GP-PLYP-D3(BJ)": 2.01, "CCSD(T)": 1.93}, "agreement": "They agree on its sign, and span 0.30 eV (17% of ωB97M-V's).", "of_which_eV": {"zero-point": -0.06, "spin–orbit": 0.01}}, {"dissociative ionisation": "e⁻ + AgCl(PMe3) → AgCl⁺ + PMe3 + 2 e⁻", "eV": {"ωB97M-V": 11.61, "PBE0-D3(BJ)": 11.82, "r²SCAN-D4": 12.03, "B2GP-PLYP-D3(BJ)": 11.86, "CCSD(T)": 11.85}, "agreement": "They agree on its sign, and span 0.42 eV (4% of ωB97M-V's).", "of_which_eV": {"zero-point": -0.07, "spin–orbit": -0.04}, "dissociation_energy_of_AgCl(PMe3)⁺_into_these_in_ωB97M-V_eV": 2.95}, {"dissociative ionisation": "e⁻ + AgCl(PMe3) → AgCl + PMe3⁺ + 2 e⁻", "eV": {"ωB97M-V": 9.55, "PBE0-D3(BJ)": 9.51, "r²SCAN-D4": 9.57, "B2GP-PLYP-D3(BJ)": 9.69, "CCSD(T)": 9.78}, "agreement": "They agree on its sign, and span 0.27 eV (3% of ωB97M-V's).", "of_which_eV": {"zero-point": -0.08, "spin–orbit": 0.01}, "dissociation_energy_of_AgCl(PMe3)⁺_into_these_in_ωB97M-V_eV": 0.89}, {"dissociative attachment": "e⁻ + AgCl(PMe3) → AgCl⁻ + PMe3", "eV": {"ωB97M-V": 0.34, "PBE0-D3(BJ)": 0.38, "r²SCAN-D4": 0.4, "B2GP-PLYP-D3(BJ)": 0.48, "CCSD(T)": 0.38}, "agreement": "They agree on its sign, and span 0.14 eV (41% of ωB97M-V's).", "of_which_eV": {"zero-point": -0.07, "spin–orbit": 0.01}, "dissociation_energy_of_AgCl(PMe3)⁻_into_these_in_ωB97M-V_eV": 0.33}, {"ion pair": "e⁻ + AgCl(PMe3) → AgCl⁻ + PMe3⁺ + e⁻", "eV": {"ωB97M-V": 8.13, "PBE0-D3(BJ)": 7.96, "r²SCAN-D4": 7.91, "B2GP-PLYP-D3(BJ)": 8.16, "CCSD(T)": 8.23}, "agreement": "They agree on its sign, and span 0.32 eV (4% of ωB97M-V's).", "of_which_eV": {"zero-point": -0.08, "spin–orbit": 0.01}}]}], "notes": ["In ωB97M-V the lowest dissociative ionisation here is e⁻ + AgCl(PMe3) → AgCl + PMe3⁺ + 2 e⁻, at 9.55 eV. Another is lower in B2GP-PLYP-D3(BJ) and CCSD(T).", "In ωB97M-V the lowest dissociative attachment here is e⁻ + AgCl(PMe3) → AgCl⁻ + PMe3, at 0.34 eV. It's the lowest in the other methods too."]}, "structures": [{"species": "AgCl(PMe3)", "spin": "singlet", "in_ωB97X-D3(BJ)": {"parts": [{"part": "Ag", "count": 1, "Hirshfeld_charge_e": 0.19}, {"part": "Cl", "count": 1, "distances_Å": {"Ag–Cl": 2.294}, "Hirshfeld_charge_e": -0.48}, {"part": "PMe3", "count": 1, "distances_Å": {"Ag–P": 2.319}, "Hirshfeld_charge_e": 0.29}], "angles_degrees": {"Cl–Ag–P": [180]}, "zero_point_energy_eV": 3.172, "atoms_Å": "Ag 0.000 0.000 0.000; Cl 0.587 -2.108 0.690; C 0.748 3.035 -1.560; P -0.579 2.131 -0.709; C -1.090 3.273 0.609; C -1.960 2.201 -1.888; H 0.413 4.036 -1.873; H 1.612 3.135 -0.886; H 1.069 2.465 -2.444; H -1.345 4.263 0.201; H -1.964 2.858 1.132; H -0.274 3.378 1.338; H -2.856 1.760 -1.427; H -2.177 3.238 -2.187; H -1.709 1.610 -2.780"}}, {"species": "AgCl(PMe3)⁺", "spin": "doublet", "⟨S²⟩_in_ωB97M-V": 0.76, "starts_relaxed": {"by the learned potential": 22, "by DFT": 3}, "in_ωB97X-D3(BJ)": {"parts": [{"part": "Ag", "count": 1, "Hirshfeld_charge_e": 0.54, "Hirshfeld_spin": 0.28}, {"part": "Cl", "count": 1, "distances_Å": {"Ag–Cl": 2.312}, "Hirshfeld_charge_e": -0.2, "Hirshfeld_spin": 0.35}, {"part": "PMe3", "count": 1, "distances_Å": {"Ag–P": 2.401}, "Hirshfeld_charge_e": 0.67, "Hirshfeld_spin": 0.37}], "angles_degrees": {"Cl–Ag–P": [87]}, "zero_point_energy_eV": 3.163, "atoms_Å": "Ag 0.000 0.000 0.000; Cl -0.686 -2.180 -0.348; C -2.982 -0.370 1.692; P -1.252 -0.052 2.048; C -1.130 1.519 2.925; C -0.615 -1.347 3.115; H -3.545 -0.383 2.640; H -3.075 -1.339 1.185; H -3.385 0.420 1.043; H -1.718 1.453 3.856; H -0.083 1.735 3.179; H -1.533 2.334 2.306; H -0.710 -2.315 2.606; H 0.444 -1.160 3.344; H -1.193 -1.354 4.052"}}, {"species": "AgCl(PMe3)⁻", "spin": "doublet", "⟨S²⟩_in_ωB97M-V": 0.75, "starts_relaxed": {"by the learned potential": 18, "by DFT": 3}, "in_ωB97X-D3(BJ)": {"parts": [{"part": "Ag", "count": 1, "Hirshfeld_charge_e": -0.31, "Hirshfeld_spin": 0.9}, {"part": "Cl", "count": 1, "distances_Å": {"Ag–Cl": 2.487}, "Hirshfeld_charge_e": -0.53, "Hirshfeld_spin": 0.07}, {"part": "PMe3", "count": 1, "distances_Å": {"Ag–P": 4.958}, "Hirshfeld_charge_e": -0.16, "Hirshfeld_spin": 0.03}], "angles_degrees": {"Cl–Ag–P": [62]}, "zero_point_energy_eV": 3.123, "atoms_Å": "Ag 0.000 0.000 0.000; Cl -0.280 -0.542 -2.411; C 0.778 -3.900 -0.834; P 2.341 -3.983 -1.797; C 1.672 -3.704 -3.489; C 3.006 -2.304 -1.454; H 1.010 -3.869 0.242; H 0.179 -4.804 -1.028; H 0.192 -3.006 -1.102; H 2.506 -3.574 -4.197; H 1.025 -2.813 -3.514; H 1.094 -4.587 -3.805; H 3.907 -2.134 -2.065; H 3.294 -2.233 -0.394; H 2.258 -1.526 -1.676"}}], "run_times": ["ωB97X-D3(BJ) relaxations of a neutral species, with its vibrations, and its single points in four functionals and with spin–orbit coupling, and its ions at that structure, its Hartree–Fock orbitals and its dipole in small fields, in PySCF, 2 runs (14 to 15 atoms): 646 to 711 s each on 8 vCPUs (AMD EPYC).", "CCSD(T) in a quadruple-zeta basis, in PySCF, 7 runs (15 atoms): 692 to 9,407 s each on 32 vCPUs (AMD EPYC, Intel Xeon).", "search over the ions' shapes, conformers and spins, with the learned potential OrbMol-v2, 3 runs (13 to 15 atoms): 29 to 79 s each on 4 vCPUs (AMD EPYC).", "ωB97X-D3(BJ) relaxations of a cation, with its vibrations, and its single points in four functionals and with spin–orbit coupling, in PySCF, 2 runs (14 to 15 atoms): 329 to 915 s each on 8 vCPUs (AMD EPYC).", "ωB97X-D3(BJ) relaxations of an anion, with its vibrations, and its single points in four functionals and with spin–orbit coupling, in PySCF, 2 runs (14 to 15 atoms): 422 to 867 s each on 8 vCPUs (AMD EPYC).", "ωB97X-D3(BJ) relaxations of a cation, with its vibrations, and its single points in four functionals and with spin–orbit coupling, in PySCF, 4 runs (1 to 15 atoms): 14 to 561 s each on 4 vCPUs (AMD EPYC).", "ωB97X-D3(BJ) relaxations of an anion, with its vibrations, and its single points in four functionals and with spin–orbit coupling, in PySCF, 3 runs (1 to 15 atoms): 13 to 616 s each on 4 vCPUs (AMD EPYC).", "search over shapes, conformers and spins, with the learned potential OrbMol-v2 (14 atoms): 40 s on 4 vCPUs (AMD EPYC).", "CCSD(T) in a quadruple-zeta basis, in PySCF, 6 runs (14 atoms): 309 to 3,583 s each on 16 vCPUs (AMD EPYC).", "ωB97X-D3(BJ) relaxations of a neutral species, with its vibrations, and its single points in four functionals and with spin–orbit coupling, and its ions at that structure, its Hartree–Fock orbitals and its dipole in small fields, in PySCF, 3 runs (1 to 13 atoms): 20 to 248 s each on 4 vCPUs (AMD EPYC).", "CCSD(T) in a quadruple-zeta basis, in PySCF, 3 runs (1 atoms): 6 to 10 s each on 4 vCPUs (AMD EPYC).", "CCSD(T) in a quadruple-zeta basis, in PySCF, 5 runs (2 to 13 atoms): 119 to 280 s each on 8 vCPUs (AMD EPYC).", "ωB97X-D3(BJ) relaxations of an anion, in PySCF (13 atoms): 48 s on 4 vCPUs (AMD EPYC)."]}